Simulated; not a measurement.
{"formula": "Na5LiNi2(CO3)2(PO4)2", "space_group": "Pm", "property": "band gap", "method": {"name": "HSE06, without phonons or spin–orbit coupling", "program": "dft", "known_error": "In our tests on 44 magnetic insulators of 3d metals, HSE06 missed the measured gap, mostly an edge of absorption, by 0.7 eV on average, and was usually too wide."}, "notes": ["Whether the gap is direct is judged in the zone of the magnetic cell, which is twice as large as the crystal's primitive cell and folds its bands.", "Excitations within a partly filled d shell can absorb light far below this gap.", "The remaining notes are on the crystal's structure and ground state.", "r²SCAN+U can choose the wrong magnetic order, or give one to a crystal that really has none."], "structure": {"cell": {"a": 5.084, "b": 6.598, "c": 8.695, "beta": 92.28}, "sites": [["Na", "1a", 0, 0, 0], ["Na", "2c", 0.0291, 0.2572, 0.6507], ["Na", "2c", 0.5114, 0.2435, 0.1865], ["Li", "1b", 0.5465, 0.5, 0.8111], ["Ni", "1a", 0.5506, 0, 0.5727], ["Ni", "1b", 0.9872, 0.5, 0.2635], ["C", "1a", 0.4909, 0, 0.8558], ["C", "1b", 0.0706, 0.5, 0.9699], ["P", "1a", 0.0505, 0, 0.3327], ["P", "1b", 0.4869, 0.5, 0.505], ["O", "1a", 0.2864, 0, 0.763], ["O", "1a", 0.3524, 0, 0.3659], ["O", "1a", 0.4685, 0, 0.0013], ["O", "1a", 0.7186, 0, 0.7955], ["O", "1a", 0.9133, 0, 0.486], ["O", "1b", 0.1565, 0.5, 0.8334], ["O", "1b", 0.1864, 0.5, 0.4692], ["O", "1b", 0.2377, 0.5, 0.0863], ["O", "1b", 0.6277, 0.5, 0.3526], ["O", "1b", 0.8224, 0.5, 0.9952], ["O", "2c", 0.562, 0.3158, 0.6078], ["O", "2c", 0.9744, 0.1868, 0.2329]], "relaxed_in": "r²SCAN+U (U = 2.4 eV on Ni)", "starting_structure": "a calculated one from the Materials Project"}, "values": {"band_gap_eV": 5.37, "gap_type": "direct", "least_direct_gap_eV": 5.37, "sizes_of_the_largest_moments_within_atomic_spheres_μB": {"Ni": 1.72}}, "ground_state": {"method": "r²SCAN+U", "program": "dft", "energy_above_hull_meV_per_atom": 13, "band_gap_eV": 4.05, "magnetic_order": "antiferromagnetic"}, "run_times": {"this_property": ["HSE06 single point with band energies (52 atoms, 12 k-points, bands at 4 k-points, spin-polarised): 2.0 min on 32 vCPUs (Intel Xeon)."]}}